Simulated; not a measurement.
{"formula": "Pd2Ag5", "space_group": "C2/m", "property": "optical response and colour of a metal", "method": {"name": "r²SCAN", "program": "dft", "known_error": "In our tests on 21 metals, its reflectance near 633 nm missed the measured one by 4 percentage points in the median, but by 19 to 28 in copper, TiN and AuAl₂, and in an earlier test by 38 in VN."}, "notes": ["The spectrum is that of independent particles, without local fields or spin–orbit coupling. The free electrons' damping isn't calculated, but taken as 0.1 eV. The transitions between bands are smeared by 0.1 eV, and their lifetimes, which would smooth peaks and dips, are left out.", "A reflectance is a flat surface's at normal incidence, and the colour is that of its mirror reflection in daylight. They and ε are means over polarisations. The film is free-standing and has that mean ε, and the sunlight is AM1.5G. The sphere is far smaller than the wavelength, and a value for a range is a mean over photon energy.", "r²SCAN puts the filled d bands of Ag too high, so any transitions from them begin too low, in a true metal by some tenths of an eV.", "The lowest plasmon is taken as the first energy at which ε₁ rises through zero with an ε₂ under 2, or under 5 if that zero is sharp."], "values": {"unscreened_plasma_energy_of_free_electrons_eV": 6.68, "least_unscreened_plasma_energy_over_polarisations_eV": 6.05, "polarisation_of_plasmon_and_onset": "in the direction in which the crystal conducts best", "lowest_plasmon_eV": null, "interband_onset_eV": null, "reflectance_percent": {"450 nm": 50, "550 nm": 57, "633 nm": 61, "650 nm": 61}, "permittivity_at_633_nm": {"ε1": -7.2, "ε2": 12}, "interband_ε2": {"0.5 eV": 35, "0.75 eV": 15, "1 eV": 10, "1.25 eV": 8.5, "1.5 eV": 10, "2 eV": 11, "3 eV": 8.2, "5 eV": 4.0}, "plasmonic_quality_−ε1/ε2_at_633_nm": 0.6, "colour_CIELAB": {"L*": 80, "a*": 0, "b*": 6, "C*": 6}, "sunlight_absorbed_by_an_opaque_piece_percent": 31, "daylight_through_a_10_nm_film_percent": 36, "width_of_hyperbolic_range_eV": 0.0, "absorption_of_a_small_sphere_in_water_um2_per_um3": {"400 to 700 nm": 26, "700 to 1350 nm": 5.6}, "mean_interband_ε2_from_800_to_2500_nm": 13}, "structure": {"cell": {"a": 9.022, "b": 4.053, "c": 6.378, "beta": 98.09}, "sites": [["Pd", "4i", 0.429, 0, 0.287], ["Ag", "2a", 0, 0, 0], ["Ag", "4i", 0.1417, 0, 0.43], ["Ag", "4i", 0.2859, 0, 0.8569]], "relaxed_in": "r²SCAN", "starting_structure": "a calculated one from the Alexandria database"}, "ground_state": {"method": "r²SCAN", "program": "dft", "energy_above_hull_meV_per_atom": 0, "magnetic_order": "none"}, "notes_on_the_results": {"notes": ["The free electrons' plasma energy is 6.68 eV (7.2 along a, 6.7 along b and 6.0 perpendicular to the ab plane). The plasmon is given for light polarised in the direction in which the crystal conducts best. That polarisation's ε₁ first rises through zero at 6.56 eV, but with an ε₂ of 2.5 that is too damped to count as a plasmon. With such a loss a zero counts only if its width is under a fifth of its energy, and this one's width is 5.87 eV. That polarisation has no plasmon up to 24 eV.", "Up to 8 eV, the mean ε₂ of the transitions between bands has a local peak of 11 at 1.8 eV. For light polarised in the direction in which the crystal conducts best, the ε₂ of the transitions between bands is already over 1 at 0.3 eV, the lowest energy that is looked at, so no onset is given.", "At 633 nm, depending on the polarisation, the reflectance runs from 59 to 63%, a contrast of 4 points.", "The absorption of a small sphere of it in water has no strong, clear peak between 0.5 and 5 eV, but rises to 104 μm² per μm³ by 5 eV. The sphere's plasmon needs ε₁ near −3.5 and a small ε₂."]}, "run_times": {"this_property": ["r²SCAN single point with independent-particle optics (7 atoms, 576 k-points, 45 empty bands): 43 min on 4 vCPUs (AMD EPYC)."]}}